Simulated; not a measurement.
{"property": "adsorption energy", "adsorbate": "SiH4", "adsorbate_name": "silane", "adsorbate_formula": "H4Si", "surface": "Ru(0001), with a full layer of H in fcc hollows", "series": ["Adsorption of the hydrides of Si, P, S and Cl on Ru(0001), with a full layer of H in fcc hollows, changing the element", "Adsorption of the chlorosilanes on Ru(0001), with a full layer of H in fcc hollows, changing the number of Cl", "Adsorption of the methylsilanes on Ru(0001), with a full layer of H in fcc hollows, changing the number of methyl groups", "Adsorption of the dimethylaminosilanes on Ru(0001), with a full layer of H in fcc hollows, changing the number of amino groups", "Adsorption of SiHx on Ru(0001), with a full layer of H in fcc hollows, changing the number of H", "Adsorption of the compounds SiX4 on Ru(0001), with a full layer of H in fcc hollows, changing the ligands", "Adsorption of the compounds MH4 on Ru(0001), with a full layer of H in fcc hollows, changing the central atom M", "Adsorption of SiH4 on Ru(0001), changing how the surface is ended"], "definition": "The energy of the slab with one adsorbate, less those of the relaxed clean slab and the free adsorbate, so that a negative one means binding. It has no zero-point, thermal or spin–orbit term.", "method": "Plane-wave PAW DFT, with a dipole correction and Gaussian smearing of 0.2 eV, extrapolated to none. r²SCAN+rVV10 relaxed the slabs at a cutoff of 570 eV with a shifted 2×2 mesh, and their energies are single points with a shifted 3×3 mesh. rev-vdW-DF2 and vdW-DF2 each relaxed the lowest structure and its references again, with no search of its own (so a looser form may be lower in it) and with the slab scaled to its own lattice, at 510 eV (570 for vdW-DF2). The free adsorbate is in a box, at Γ with 0.01 eV of smearing. The DFT code's cutoffs are the middle of a smooth edge, and its single points have its search for lower electronic states. The slab's runs have no spin.", "slab": "The slab was cut from the bulk crystal, with 4 atomic layers. The lowest 2 are held at the bulk's places. Its cell has 64 Ru and 16 H, and one adsorbate on one side, which is 0.99 per nm².", "search": "The learned potential PET-MAD with D3 and another learned potential proposed poses from 208 starts and 48 further moves. DFT took a few steps in 10 trials, and went on to relax 4. The search was for the whole molecule, and didn't look for its reactions, whose products may lie much lower. Starts were put in contact, so a barrier may lie between the gas and a structure here.", "known_errors": "This sort of face wasn't checked against measurements. On others r²SCAN+rVV10 mostly bound small adsorbates too strongly, with mean errors of 23% for atoms, radicals and CO on bare metals, 31% for other molecules there and 41% on bare conducting compounds. Against the RPA on its own structures, on Cu, Ru, Mo and TiN, r²SCAN+rVV10 bound molecules more strongly by 0.42 eV on average (44%, in 38 cases), and atoms and radicals by 0.45 eV (12%, in 17). rev-vdW-DF2 did so by 21% and 13%. In 70 random cases, two searches that were at least as thorough as this one differed by over 0.05 eV in five (by up to 1.2 eV, or about 50%), and in a sixth only one of them found a minimum with the molecule whole. So a lower structure is missed in a few per cent or more. In 25 cases, 1.3 to 2 times the area moved the energy by 0.02 eV on average (1%), and 0.19 at most. On ten metallic faces two more held layers moved CO's and O's energies by 0.06 eV on average (2%), and by 0.13 at most.", "adsorption_energy_eV": {"r²SCAN+rVV10": -0.22, "rev-vdW-DF2": -0.19, "vdW-DF2": -0.19}, "agreement": "The 3 functionals agree on the sign. They span 0.03 eV, or 14% of r²SCAN+rVV10's value.", "in_r²SCAN+rVV10": {"geometry": {"about": "A bond here is a distance within 0.4 Å of the sum of two covalent radii, or 0.3 Å with H.", "binding": "No atom of it is within bonding distance of the surface, and it has no ordinary hydrogen bond.", "pair_that_comes_nearest_to_a_bond_ang": {"adsorbate Si to surface Ru": 4.3}, "height_of_its_lowest_Si_over_the_outermost_Ru_ang": 4.01, "its_most_changed_bonds_free_and_adsorbed_ang": {"Si–H": [[1.481, 1.483], [1.481, 1.483], [1.481, 1.483], [1.481, 1.483]]}, "largest_move_in_the_slab_but_for_H_ang": {"Ru": 0.0}, "shortest_distance_to_its_periodic_images_ang": 8.37}, "parts_of_the_energy_eV": {"straining_the_slab": 0.0, "straining_the_adsorbate": 0.0, "joining_the_two_in_those_shapes": -0.22}, "rVV10's_term_within_the_whole_eV": -0.16, "bader_charges_e": {"net_on_the_adsorbate's_atoms": -0.01}, "dipole_of_the_free_adsorbate_debye": 0.0, "work_function_clean_and_covered_eV": [5.08, 5.04], "d_band_centre_of_the_clean_site_from_the_fermi_level_eV": {"Ru": -1.82}, "vibrations": {"about": "Harmonic and unscaled. The slab is fixed. Modes against the surface are rough, and those under 100 cm⁻¹ aren't listed.", "free_per_cm": [2243, 2243, 2242, 2233, 977, 977, 908, 907, 907], "adsorbed_per_cm": [2234, 2227, 2227, 2220, 967, 967, 899, 899, 894, 142, 140], "change_of_zero_point_energy_on_adsorption_eV": 0.02}, "other_relaxed_structures": [{"binding": "It is split into SiH3 (bonded to the surface's Ru) and H (bonded to the surface's Ru). Within the adsorbate 1 Si–H bond opened.", "energy_from_the_same_zero_eV": 0.32}], "structure": {"about": "In Å, from the slab's nearest atom, with z along the outward normal.", "cell_ang": [[10.788, 0.0, 0.0], [-5.394, 9.343, 0.0], [0.0, 0.0, 24.0]], "adsorbate": ["Si 1.33 -0.77 2.98", "H 0.13 -1.47 2.48", "H 1.33 0.63 2.48", "H 2.55 -1.46 2.49", "H 1.33 -0.77 4.46"], "nearest_atoms_of_the_slab": ["H 0.00 0.00 0.00", "H 2.71 0.00 0.00", "H 1.35 -2.34 0.00", "H 1.35 2.34 0.01", "H -1.35 -2.34 0.01", "H 4.06 -2.34 0.01", "Ru 1.35 0.78 -1.03", "Ru 0.00 -1.56 -1.03", "Ru 2.70 -1.56 -1.03", "H -1.34 2.33 0.01"]}}, "as_the_other_functionals_relaxed_it": {"rev-vdW-DF2": {"lattice_longer_by_percent": 0.5, "distance_from_its_Si_to_Ru_ang": 4.39}, "vdW-DF2": {"lattice_longer_by_percent": 3.6, "distance_from_its_Si_to_Ru_ang": 4.52}}, "orbital_levels_from_the_vacuum_eV": {"about": "An empty level within 1.2 eV of the vacuum is left out.", "r²SCAN+rVV10": {"free_adsorbate": {"highest_filled": -8.83}}}, "runs_below": "They are those on the slab with its adsorbate, and any that ran out of memory. The references' had like inputs, and are left out with their warnings. The first steps were stopped after six on purpose, which the DFT code can call a failure.", "run_times": ["relaxations with a learned potential, and not DFT (85 atoms): 12 s on one shared H100.", "search for poses with the learned potential PET-MAD-S 1.6.0 and D3 (85 atoms): 895 s on 16 vCPUs (AMD EPYC).", "r²SCAN+rVV10 first steps from several poses in the DFT code, 3 runs (85 atoms): 355 to 625 s each on 8 vCPUs (AMD EPYC).", "r²SCAN+rVV10 relaxation, 2 runs (85 atoms): 150 to 228 s each on 8 vCPUs (AMD EPYC).", "r²SCAN+rVV10 forces at displaced structures, for vibrations, in the DFT code (85 atoms): 1,935 s on 8 vCPUs (AMD EPYC).", "r²SCAN+rVV10 single point, 3 runs (85 atoms): 394 to 496 s each on 8 vCPUs (AMD EPYC).", "rev-vdW-DF2 relaxation (85 atoms): 198 s on 8 vCPUs (AMD EPYC).", "rev-vdW-DF2 single point (85 atoms): 120 s on 8 vCPUs (AMD EPYC).", "vdW-DF2 relaxation (85 atoms): 142 s on 8 vCPUs (AMD EPYC).", "vdW-DF2 single point (85 atoms): 124 s on 8 vCPUs (AMD EPYC)."]}